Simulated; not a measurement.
{"formula": "Dy2OsB6", "space_group": "Pbam", "property": "plasma frequency and Fermi velocity", "method": {"name": "r²SCAN", "program": "Our DFT code and BoltzTraP2 26.3.1", "known_error": "In our tests on 28 metals, its plasma frequencies missed the measured ones by 13% in the median and were mostly too high, most of all in the magnets Fe and FeSn, at 1.7 and 2.6 times the measured."}, "notes": ["BoltzTraP2 interpolated the bands from 650 irreducible k-points. The sums over the Fermi surface are at 300 K, without spin–orbit coupling. The plasma frequency is Drude's, unscreened. All electrons are taken to have one mean free path λ, which isn't calculated. Correlations that make electrons heavier are left out.", "The remaining notes are on the crystal's structure and ground state.", "Dy is calculated as trivalent, with its 4f electrons held in the core, so their moment and levels are left out. Its PAW file is pslibrary's, regenerated with an added f projector that was set by agreement with VASP.", "The ground state's values with spin–orbit coupling are our DFT code's without it, plus the changes that VASP finds in r²SCAN, since our DFT code can't add it with our PAW files that hold 4f electrons in the core."], "structure": {"cell": {"a": 9.142, "b": 11.507, "c": 3.653}, "sites": [["Dy", "4g", 0.0559, 0.1265, 0], ["Dy", "4g", 0.1778, 0.4137, 0], ["Os", "4g", 0.1374, 0.6785, 0], ["B", "4h", 0.0163, 0.2869, 0.5], ["B", "4h", 0.0536, 0.5673, 0.5], ["B", "4h", 0.1115, 0.969, 0.5], ["B", "4h", 0.1322, 0.8141, 0.5], ["B", "4h", 0.2097, 0.2328, 0.5], ["B", "4h", 0.2471, 0.58, 0.5]], "relaxed_in": "r²SCAN", "starting_structure": "a calculated one from the Materials Project"}, "values": {"plasma_frequency_eV": 1.63, "rms_fermi_velocity_1e5_m_per_s": 3.94, "resistivity_times_mean_free_path_1e-16_ohm_m2": 78.2, "lowest_plasma_frequency_eV": 1.15, "highest_plasma_frequency_eV": 1.85, "resistivity_times_mean_free_path_along_best_axis_1e-16_ohm_m2": 64.5, "resistivity_times_mean_free_path_along_worst_axis_1e-16_ohm_m2": 124}, "ground_state": {"method": "r²SCAN", "program": "our DFT code", "energy_above_hull_meV_per_atom": 0, "magnetic_order_without_4f_moments": "none"}, "notes_on_the_results": {"notes": ["The plasma frequency is 1.85 eV along b, 1.79 along a and 1.15 along c, with a root mean square of 1.63. On their own k-mesh, these sums have 0.070 states per eV and atom at the Fermi level.", "The resistivity times λ is 64.5 × 10⁻¹⁶ Ω m² along b, 67.5 along a and 124 along c, with a harmonic mean of 78.2."]}, "run_times": {"this_property": ["Our DFT code, r²SCAN single point with band energies, 7 runs (36 atoms, 144 k-points): from 20 s (bands at 46 k-points) to 57 s (bands at 650 k-points) on 16 vCPUs (AMD EPYC), summing to 4.6 min.", "BoltzTraP2, band interpolation and Boltzmann transport, 4 runs (36 atoms, 5 bands): from 3 s (46 irreducible k-points) to 5 s (650 irreducible k-points) on 4 vCPUs (AMD EPYC), summing to 14 s.", "Together these used 75 vCPU-minutes."]}}